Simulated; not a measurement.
{"material": "amorphous Zr₆₇Ti₃₃ oxide", "family": "optical oxide films and glasses", "design": {"base": "Zr", "second": "Ti", "second_percent": 33, "third": null, "third_percent": 0, "fourth": null, "fourth_percent": 0}, "nominal_atomic_percent": {"O": 66.67, "Ti": 11.0, "Zr": 22.33}, "method": "One cell of this glass, which learned potentials quenched from the melt and DFT then relaxed. One cell's values scatter about the glass's. Springs kept the hot anions from pairing. So fast a quench leaves more disorder than a real glass has, and the composition may really crystallise or unmix. VASP then calculated the cells in r²SCAN+rVV10 at one k-point, without spin. A cell counts as relaxed if no force is over 0.15 eV/Å. A learned potential proposes how the ions follow a strain or a field, and directions in which it slides are pinned. That can leave one cell's modulus a fifth too high. The moduli are Voigt's averages, an upper bound. Neighbours are counted within 1.32 times the cation's usual distance to its three nearest anions, and their means are over the cations. The mean bond length averages each kind of bond's median. The formation energy is from the elements' crystals and molecules, whose runs had their own cutoff and k-meshes, with no correction. The electrons' responses are plain r²SCAN's. The spectrum is of independent electrons on a finer mesh, with the empty bands raised by HSE06's shift. Tauc's line is fitted where α is 30,000 to 200,000 per cm, and no gap is given where it ends well below the cells' lowest transitions. The index is at 633 nm, from ε∞ in a finite field, with that spectrum's dispersion.", "check_against_measurements": {"summary": "Against measurements on dense films and bulk glasses of oxides and oxynitrides, this method's mean error, and its root-mean-square error in a change, were: density 1% low and 5% (45 cases); Young's modulus 18% low and 21% (29 cases); index 1% high and 3% (34 cases); dielectric constant κ 3% low and 37% (76 cases); Tauc gap 13% low and 23% (31 cases, and 1 with no value). Over amorphous materials of all sorts, they were 1% high and 2% for 50 bond lengths, and 1% high and 13% for 53 coordination numbers. No formation energy or thermal conductivity was compared.", "properties": {"density": {"bar": "met", "least_change_taken_as_resolved": "12%"}, "Young's modulus": {"bar": "missed, with an error in a change of 21% (23% among films), against a bar of 11% and 64% for predicting no change", "least_change_taken_as_resolved": "26%"}, "refractive index": {"bar": "missed, with an error in a change of 4.1% among films, against a bar of 3.5% and 19% for predicting no change", "least_change_taken_as_resolved": "7%"}, "dielectric constant κ": {"bar": "missed, with an error in a change of 37% (45% among films), against a bar of 15% and 90% for predicting no change", "least_change_taken_as_resolved": "57%"}, "Tauc gap": {"bar": "missed, with an error in a change of 23%, against a bar of 9% and 39% for predicting no change", "least_change_taken_as_resolved": "26%"}, "mean bond length": {"bar": "missed, with an error in a change of 2.7% among films, against a bar of 2% and 22% for predicting no change", "least_change_taken_as_resolved": "4%"}, "mean coordination number": {"bar": "missed, with an error in a change of 13% (15% among films), against a bar of 10% and 69% for predicting no change", "least_change_taken_as_resolved": "17%"}}}, "known_limit": "In the comparison with measurements, five of nine films with much La or Zr had a calculated κ of 1.6 to 1.8 times the measured one, though two of LaLuO₃ had a third too little. So a rise in κ that comes from adding either may not be real.", "atoms_in_the_cell": {"O": 66, "Ti": 11, "Zr": 22}, "density_g_per_cm3": 4.912, "youngs_modulus_gpa": 131.701, "mean_coordination": 6.152, "mean_bond_length_angstrom": 2.064, "formation_energy_ev_per_atom": -3.541, "static_dielectric_constant": 22.469, "refractive_index": 2.238, "tauc_gap_ev": 4.507, "bulk_modulus_gpa": 113.084, "shear_modulus_gpa": 50.426, "electronic_dielectric_constant": 4.801, "hse06_gap_between_levels_at_gamma_ev": 4.572, "failures": [], "structure_from_the_learned_potential": {"cubic_cell_side_angstrom": 10.654, "positions_angstrom": {"O": [[8.304, 2.646, 8.685], [5.768, 5.552, 8.715], [3.388, 8.554, 7.481], [7.278, 6.684, 0.301], [8.839, 0.871, 3.542], [0.584, 1.956, 7.635], [5.933, 7.623, 3.093], [9.745, 5.842, 4.597], [5.99, 7.613, 6.846], [5.658, 3.239, 7.81], [8.789, 8.712, 1.822], [7.778, 1.083, 6.382], [9.422, 8.596, 4.55], [4.246, 5.581, 3.81], [7.524, 9.8, 9.432], [0.836, 2.884, 0.115], [1.514, 1.713, 4.877], [5.425, 9.07, 1.176], [4.29, 2.604, 5.234], [0.847, 7.625, 2.967], [4.13, 8.288, 4.887], [1.429, 8.925, 5.329], [9.364, 8.065, 9.303], [2.815, 0.304, 7.156], [8.406, 8.967, 6.842], [7.62, 2.882, 1.598], [2.446, 7.739, 9.754], [10.534, 6.719, 0.818], [7.311, 0.229, 0.999], [5.557, 8.203, 9.374], [5.407, 0.173, 6.554], [0.73, 9.594, 0.233], [10.262, 3.254, 2.78], [10.287, 4.302, 7.844], [4.903, 0.891, 2.569], [1.019, 5.204, 9.849], [4.228, 3.393, 0.421], [2.89, 3.472, 3.218], [8.176, 6.012, 8.17], [2.789, 1.247, 1.216], [3.529, 10.577, 4.463], [5.957, 5.211, 1.829], [1.854, 6.09, 4.985], [3.042, 8.451, 2.518], [4.05, 6.578, 0.875], [4.33, 5.694, 6.383], [1.935, 5.417, 1.698], [6.889, 2.715, 4.247], [10.107, 0.481, 5.711], [9.157, 4.633, 10.483], [7.726, 3.752, 6.492], [0.174, 6.775, 7.298], [6.587, 10.197, 4.001], [0.879, 0.895, 2.563], [7.135, 5.629, 4.651], [9.639, 0.928, 0.061], [8.771, 5.336, 2.302], [3.404, 2.616, 8.854], [5.692, 1.284, 10.07], [6.686, 3.849, 10.102], [3.991, 10.263, 9.839], [0.568, 9.824, 7.726], [1.886, 0.863, 9.657], [1.946, 4.082, 6.669], [9.927, 3.275, 5.252], [3.307, 5.112, 8.879]], "Ti": [[5.841, 9.98, 10.285], [3.711, 1.448, 10.293], [7.275, 4.338, 8.213], [10.483, 1.742, 3.806], [7.503, 4.919, 0.853], [5.763, 7.151, 1.283], [0.871, 0.982, 0.544], [4.702, 3.996, 9.316], [2.232, 7.769, 4.249], [1.188, 0.733, 6.47], [3.983, 9.873, 6.194]], "Zr": [[4.778, 9.432, 3.14], [1.556, 3.639, 8.731], [8.241, 10.184, 5.109], [2.939, 1.475, 3.289], [4.267, 6.866, 8.23], [10.392, 8.521, 6.473], [5.562, 6.693, 5.029], [9.576, 7.267, 2.91], [6.014, 2.167, 6.147], [9.985, 6.119, 9.256], [7.661, 1.918, 10.466], [3.328, 4.361, 5.201], [1.928, 7.387, 1.037], [0.124, 4.511, 1.154], [6.893, 1.278, 2.756], [2.206, 9.576, 8.966], [8.368, 4.251, 4.093], [0.28, 5.134, 6.042], [7.356, 7.962, 8.333], [9.229, 9.53, 0.127], [9.287, 2.319, 6.966], [3.888, 4.748, 1.927]]}}, "structure_relaxed_by_dft": {"cubic_cell_side_angstrom": 10.666, "positions_angstrom": {"O": [[8.29, 2.647, 8.691], [5.768, 5.553, 8.718], [3.408, 8.565, 7.482], [7.272, 6.674, 0.317], [8.855, 0.892, 3.557], [0.586, 1.959, 7.666], [5.932, 7.627, 3.091], [9.709, 5.864, 4.637], [6.004, 7.619, 6.845], [5.679, 3.238, 7.828], [8.778, 8.7, 1.818], [7.804, 1.093, 6.376], [9.455, 8.62, 4.536], [4.156, 5.67, 3.812], [7.523, 9.851, 9.413], [0.869, 2.891, 0.112], [1.524, 1.746, 4.886], [5.436, 9.083, 1.169], [4.29, 2.628, 5.267], [0.867, 7.615, 2.968], [4.144, 8.315, 4.887], [1.472, 8.857, 5.315], [9.338, 8.081, 9.359], [2.819, 0.301, 7.151], [8.447, 8.985, 6.842], [7.626, 2.889, 1.611], [2.458, 7.763, 9.762], [10.544, 6.71, 0.832], [7.349, 0.224, 0.993], [5.58, 8.207, 9.379], [5.412, 0.185, 6.528], [0.699, 9.636, 0.252], [10.274, 3.273, 2.793], [10.282, 4.295, 7.873], [4.924, 0.897, 2.583], [1.016, 5.237, 9.857], [4.216, 3.394, 0.419], [2.932, 3.469, 3.218], [8.171, 6.027, 8.199], [2.806, 1.202, 1.216], [3.525, 10.587, 4.457], [5.952, 5.206, 1.854], [1.8, 6.041, 4.975], [3.069, 8.424, 2.512], [4.062, 6.576, 0.854], [4.315, 5.704, 6.392], [1.943, 5.406, 1.693], [6.896, 2.706, 4.256], [10.151, 0.479, 5.712], [9.159, 4.62, 10.51], [7.746, 3.773, 6.504], [0.148, 6.785, 7.324], [6.616, 10.18, 3.982], [0.885, 0.914, 2.57], [7.081, 5.6, 4.626], [9.659, 0.96, 0.062], [8.768, 5.348, 2.316], [3.415, 2.608, 8.866], [5.702, 1.297, 10.119], [6.684, 3.865, 10.125], [4.024, 10.284, 9.8], [0.593, 9.824, 7.706], [1.898, 0.85, 9.669], [1.933, 4.093, 6.699], [9.937, 3.277, 5.271], [3.313, 5.107, 8.9]], "Ti": [[5.851, 9.996, 10.287], [3.726, 1.452, 10.303], [7.28, 4.353, 8.223], [10.505, 1.762, 3.818], [7.505, 4.92, 0.878], [5.764, 7.164, 1.285], [0.88, 0.949, 0.545], [4.719, 3.992, 9.325], [2.271, 7.705, 4.226], [1.195, 0.763, 6.48], [3.985, 9.884, 6.184]], "Zr": [[4.791, 9.446, 3.136], [1.565, 3.659, 8.75], [8.265, 10.198, 5.111], [2.945, 1.478, 3.285], [4.268, 6.875, 8.263], [10.433, 8.523, 6.445], [5.549, 6.711, 5.036], [9.591, 7.274, 2.904], [6.021, 2.176, 6.147], [9.977, 6.138, 9.286], [7.687, 1.94, 10.484], [3.299, 4.381, 5.216], [1.931, 7.372, 1.03], [0.135, 4.496, 1.148], [6.913, 1.275, 2.763], [2.225, 9.593, 8.953], [8.372, 4.262, 4.111], [0.243, 5.131, 6.07], [7.375, 7.998, 8.318], [9.202, 9.574, 0.141], [9.304, 2.322, 6.995], [3.895, 4.757, 1.933]]}}, "run_times": ["melt and quench on the learned potential PET-MAD-S 1.6 (with VASP's single points, to correct its pressure), 6 runs (99 to 102 atoms): 5,709 to 6,135 s each on 4 vCPUs (Intel Xeon).", "r²SCAN+rVV10 relaxation in VASP, 6 runs (99 to 102 atoms): 321 to 2,216 s each on 16 vCPUs (AMD EPYC, Intel Xeon).", "r²SCAN response to a field in VASP, 4 runs (99 to 102 atoms): 1,593 to 2,811 s each on 16 vCPUs (AMD EPYC).", "r²SCAN+rVV10 force constants in VASP, 4 runs (99 to 102 atoms): 586 to 987 s each on 16 vCPUs (AMD EPYC, Intel Xeon).", "r²SCAN+rVV10 elastic constants in VASP, 6 runs (99 to 102 atoms): 744 to 1,284 s each on 16 vCPUs (AMD EPYC, Intel Xeon).", "HSE06 levels in VASP, 4 runs (99 to 102 atoms): 198 to 306 s each on 16 vCPUs (AMD EPYC).", "r²SCAN optical spectrum in VASP, 4 runs (99 to 102 atoms): 646 to 1,242 s each on 16 vCPUs (AMD EPYC)."]}